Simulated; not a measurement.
{"material": "amorphous SiO₂/largely crystalline HfO₂ with an oxide layer of 50% Be and 50% Ga", "family": "dipole layers between amorphous silica and largely crystalline hafnia", "design": {"dopant": "Be", "codopant": "Ga", "share": 50}, "added_cations_1e14_per_cm2": {"Be": 3.63, "Ga": 3.63}, "method": "Learned potentials made this structure. NEP89 quenched the two films, and PET-MAD relaxed them, and then, with every mass set to 25 u, melted the middle of the stack at 5000 K, held it at 3200 K for 4.5 ps, cooled it to 1400 K in 9 ps and then to 100 K, and relaxed it. r²SCAN at 500 eV (PAW, Γ point, dipole correction) then relaxed it for up to 12 steps, towards 0.12 eV/Å. Atoms tagged 0 stayed where the potentials put them, and those tagged 2 moved as one body. The undoped stacks' and crystalline oxides' values were calculated beforehand in the DFT code, with the same PAW files. A threshold shift is the vacuum step of a blank, which is the same stack with a layer of HfO₂, less this stack's.", "check_against_measurements": "This method missed its check: for six elements, differences between mean shifts were 0.32 V off, where 0.25 was allowed and predicting no change gives 0.44. That supports a large change's direction, and not its size. The other quantities are unchecked. No measured shift was compared for Be. No measured shift was compared for Ga.", "limits": "There is no silicon channel, gate metal or fixed charge, and the layer was put at the interface by hand. The potentials have no explicit long-range electrostatics. PET-MAD's energies favour large dipoles more than r²SCAN's do, so it probably exaggerates differences between layers. The slab's free faces can set its gap. The melt's height is fixed by an assumed volume for each oxide, which the added thickness mostly repeats.", "note": "This is one small glass. Its step scatters from glass to glass by 0.6 to 1.2 V, depending on the layer, so only the mean of many is a prediction. A state's shares are as the DFT code divides it among the atoms, and another division would give other shares.", "zero_of_the_shifts": "The blank only adds HfO₂ to HfO₂, which should shift nothing, yet its vacuum step lies 0.26 ± 0.05 V from that of the stack with no layer, for an unknown cause. So the zero of these shifts is unsure by about that much, and those from the blank were mostly more negative than the measured ones.", "threshold_shift_of_all_cells_V": {"mean": 0.03, "standard_error": 0.076, "cells": 126, "mean_from_the_stack_with_no_layer": 0.293}, "r2SCAN": {"vacuum_step_hafnia_less_silica_eV": -1.511, "slab_gap_eV": 4.132, "highest_filled_state_shares": {"O": 0.94, "Si": 0.01, "Hf": 0.03, "Be": 0.01, "Ga": 0.0}, "lowest_empty_state_shares": {"O": 0.4, "Si": 0.0, "Hf": 0.6, "Be": 0.0, "Ga": 0.0}, "threshold_shift_V": -0.107, "largest_force_left_eV_per_angstrom": 0.085, "dopants": {"Be": {"effective_coordination_number": 3.28, "oxygen_bond_angstrom": 1.595, "share_of_its_oxygens_on_Si": 0.46, "share_of_its_oxygens_on_Hf": 0.62}, "Ga": {"effective_coordination_number": 3.9, "oxygen_bond_angstrom": 1.839, "share_of_its_oxygens_on_Si": 0.5, "share_of_its_oxygens_on_Hf": 0.57}}, "Si_O_Si_bridges": 40, "oxygens_on_one_Si": 16, "O_O_bonds": 0}, "structure_from_the_learned_potentials": {"cell_angstrom": [10.5, 10.5, 28.0], "elements": "O O O O O O Si Si O Si Si O Si Si O O O Si O O O O O Si O Si O O O O O O Si O O Si Si Si O Si O O O O Si O O O Si O O Si Si Si O Si O O O Si O Si O O O Si O O O Si O O O Hf O Hf O O Hf O O O O O Hf Hf O O O O O O Hf O Hf O O O O Hf O O O O O O Hf Hf Hf Hf O O Hf O O O Hf Hf O O O Hf O O O Hf Hf Hf O Hf O O O Hf Hf O O Hf O O O O O Hf Be Be Ga O Ga Ga O Be O O O O Be O O Ga O O", "tags": "010010110101110000001111100001100101110110010101000011100010001111111111211221122212122212112112111122211112121122222122212122222121121112112111111111111111111111", "positions_angstrom": [[6.141, 8.973, 7.386], [2.368, 4.945, 12.751], [9.391, 1.949, 9.145], [10.166, 5.298, 6.339], [0.78, 7.813, 10.055], [6.963, 2.756, 8.498], [8.314, 3.22, 9.319], [0.617, 7.446, 14.395], [1.742, 6.793, 5.567], [4.929, 8.716, 10.39], [8.683, 5.002, 6.946], [9.031, 0.525, 11.136], [7.284, 4.674, 11.922], [2.358, 0.816, 15.89], [5.403, 3.307, 6.54], [3.148, 7.397, 7.744], [1.824, 9.548, 8.069], [3.17, 6.574, 6.34], [3.683, 3.306, 8.518], [4.172, 9.455, 9.135], [6.567, 8.71, 10.637], [10.072, 0.797, 13.505], [8.88, 7.448, 11.224], [3.478, 3.209, 10.151], [4.55, 7.121, 10.334], [0.199, 6.823, 6.09], [8.494, 9.266, 6.662], [4.538, 7.1, 5.611], [6.724, 8.22, 5.09], [3.928, 1.779, 10.818], [5.904, 4.744, 13.01], [7.877, 6.436, 6.724], [0.592, 8.653, 8.656], [1.952, 3.577, 10.566], [10.077, 9.801, 9.139], [9.055, 0.429, 9.561], [10.499, 7.144, 11.334], [6.232, 1.018, 14.079], [7.638, 0.006, 8.9], [7.569, 8.206, 11.828], [2.9, 2.008, 16.883], [3.407, 5.007, 6.591], [8.854, 4.558, 8.519], [0.315, 3.271, 12.625], [5.357, 8.448, 6.029], [8.35, 5.084, 13.044], [4.016, 9.436, 6.371], [4.862, 0.942, 13.184], [8.147, 7.855, 5.88], [7.968, 3.675, 6.26], [6.979, 1.038, 6.552], [7.304, 10.127, 7.373], [3.808, 0.589, 11.98], [5.235, 5.673, 10.028], [7.506, 1.388, 13.09], [4.506, 4.257, 7.507], [0.11, 7.644, 7.492], [5.345, 5.358, 8.42], [6.612, 7.527, 12.99], [3.329, 9.028, 7.819], [9.567, 7.525, 5.112], [6.842, 2.643, 6.888], [7.888, 3.522, 10.89], [8.21, 9.359, 12.805], [4.322, 9.587, 11.588], [8.706, 0.398, 12.678], [4.429, 4.434, 10.684], [3.183, 9.986, 15.529], [6.677, 5.734, 10.808], [1.214, 4.335, 11.824], [0.522, 7.739, 12.782], [2.267, 0.421, 12.354], [10.324, 3.613, 22.908], [3.815, 8.019, 15.868], [10.202, 7.715, 18.463], [10.322, 10.303, 21.382], [5.073, 9.185, 21.095], [6.762, 5.386, 19.108], [4.985, 6.925, 18.799], [5.072, 6.463, 20.896], [5.073, 3.934, 21.086], [6.82, 3.614, 22.905], [1.523, 4.957, 17.386], [8.572, 9.188, 21.09], [4.919, 1.488, 18.753], [6.822, 5.052, 21.376], [10.325, 6.419, 22.848], [10.32, 1.17, 22.859], [8.213, 2.95, 17.979], [1.571, 9.184, 21.091], [10.277, 5.315, 19.28], [3.749, 4.206, 15.344], [1.572, 7.711, 22.48], [3.292, 0.0, 19.154], [3.437, 4.111, 17.49], [8.573, 3.938, 21.094], [6.958, 7.918, 18.405], [8.714, 5.524, 17.179], [4.469, 6.668, 14.192], [6.52, 9.559, 16.974], [5.08, 1.212, 20.898], [8.572, 6.466, 20.893], [3.319, 8.859, 22.91], [6.823, 0.426, 19.231], [4.626, 8.705, 17.731], [1.153, 0.39, 16.974], [8.479, 5.726, 14.986], [1.572, 2.464, 22.484], [8.495, 6.692, 18.819], [5.072, 7.712, 22.482], [5.742, 8.255, 15.604], [10.413, 6.059, 14.778], [10.324, 5.05, 21.376], [3.323, 6.417, 22.852], [1.577, 6.461, 20.894], [10.321, 8.861, 22.907], [3.322, 10.298, 21.382], [0.013, 9.239, 17.184], [6.822, 6.42, 22.851], [6.823, 8.862, 22.908], [8.573, 1.218, 20.899], [1.702, 1.369, 18.784], [1.574, 3.931, 21.09], [8.067, 7.568, 15.137], [3.324, 3.611, 22.907], [3.323, 5.049, 21.377], [8.572, 7.716, 22.478], [5.074, 2.466, 22.481], [3.325, 1.169, 22.851], [8.702, 1.141, 18.754], [1.568, 1.211, 20.901], [3.271, 7.79, 19.518], [6.726, 4.811, 15.828], [6.823, 10.304, 21.383], [10.143, 4.077, 17.53], [10.416, 10.488, 19.228], [3.36, 5.301, 19.249], [8.573, 2.465, 22.485], [6.031, 2.271, 15.046], [1.999, 8.326, 17.528], [6.827, 1.171, 22.859], [8.611, 10.187, 17.285], [5.311, 3.335, 17.907], [1.67, 6.621, 18.778], [6.904, 8.422, 14.496], [3.237, 8.996, 18.502], [3.03, 5.547, 14.252], [9.862, 3.466, 15.626], [6.92, 4.193, 17.578], [5.511, 3.941, 14.732], [2.163, 7.119, 14.873], [5.616, 6.37, 13.284], [0.052, 2.48, 18.636], [4.126, 6.218, 17.106], [3.182, 2.683, 19.15], [6.772, 10.197, 14.885], [1.198, 0.668, 13.314], [5.386, 0.608, 17.116], [0.279, 5.553, 11.257], [0.025, 2.584, 14.237], [1.604, 1.508, 14.617], [0.158, 8.712, 15.299]]}, "structure_after_r2SCAN": {"cell_angstrom": [10.5, 10.5, 28.0], "elements": "O O O O O O Si Si O Si Si O Si Si O O O Si O O O O O Si O Si O O O O O O Si O O Si Si Si O Si O O O O Si O O O Si O O Si Si Si O Si O O O Si O Si O O O Si O O O Si O O O Hf O Hf O O Hf O O O O O Hf Hf O O O O O O Hf O Hf O O O O Hf O O O O O O Hf Hf Hf Hf O O Hf O O O Hf Hf O O O Hf O O O Hf Hf Hf O Hf O O O Hf Hf O O Hf O O O O O Hf Be Be Ga O Ga Ga O Be O O O O Be O O Ga O O", "tags": "010010110101110000001111100001100101110110010101000011100010001111111111211221122212122212112112111122211112121122222122212122222121121112112111111111111111111111", "positions_angstrom": [[6.141, 8.973, 7.386], [2.076, 4.687, 12.786], [9.391, 1.949, 9.145], [10.166, 5.298, 6.339], [0.813, 7.778, 10.009], [6.963, 2.756, 8.498], [8.316, 3.216, 9.306], [0.547, 7.397, 14.262], [1.742, 6.793, 5.567], [4.935, 8.722, 10.383], [8.683, 5.002, 6.946], [9.071, 0.458, 11.103], [7.27, 4.679, 11.859], [2.3, 0.826, 15.635], [5.403, 3.307, 6.54], [3.148, 7.397, 7.744], [1.824, 9.548, 8.069], [3.17, 6.574, 6.34], [3.683, 3.306, 8.518], [4.172, 9.455, 9.135], [6.57, 8.639, 10.592], [10.033, 0.691, 13.446], [8.879, 7.396, 11.089], [3.441, 3.214, 10.129], [4.51, 7.138, 10.35], [0.199, 6.823, 6.09], [8.494, 9.266, 6.662], [4.538, 7.1, 5.611], [6.724, 8.22, 5.09], [3.934, 1.807, 10.795], [5.87, 4.708, 12.879], [7.877, 6.436, 6.724], [0.592, 8.653, 8.656], [1.887, 3.498, 10.46], [10.077, 9.801, 9.139], [9.061, 0.428, 9.539], [10.482, 7.052, 11.208], [6.213, 1.068, 13.946], [7.638, 0.006, 8.9], [7.589, 8.119, 11.746], [2.881, 1.976, 16.65], [3.407, 5.007, 6.591], [8.854, 4.558, 8.519], [0.052, 3.121, 12.322], [5.357, 8.448, 6.029], [8.314, 5.153, 12.967], [4.016, 9.436, 6.371], [4.763, 1.062, 13.182], [8.147, 7.855, 5.88], [7.968, 3.675, 6.26], [6.979, 1.038, 6.552], [7.304, 10.127, 7.373], [3.79, 0.61, 11.934], [5.18, 5.688, 10.013], [7.44, 1.328, 12.876], [4.506, 4.257, 7.507], [0.11, 7.644, 7.492], [5.345, 5.358, 8.42], [6.708, 7.398, 12.973], [3.329, 9.028, 7.819], [9.567, 7.525, 5.112], [6.842, 2.643, 6.888], [7.863, 3.519, 10.856], [8.194, 9.274, 12.739], [4.441, 9.646, 11.593], [8.671, 0.325, 12.613], [4.314, 4.494, 10.675], [3.069, 9.976, 15.249], [6.639, 5.736, 10.752], [1.047, 4.202, 11.67], [0.509, 7.605, 12.648], [2.238, 0.326, 12.187], [10.23, 3.639, 22.62], [3.686, 8.029, 15.619], [10.103, 7.748, 18.157], [10.228, 10.329, 21.095], [4.978, 9.211, 20.808], [6.672, 5.404, 18.847], [4.883, 6.944, 18.536], [4.977, 6.489, 20.608], [4.979, 3.96, 20.798], [6.726, 3.64, 22.618], [1.445, 4.978, 17.134], [8.478, 9.214, 20.802], [4.824, 1.467, 18.438], [6.728, 5.078, 21.089], [10.23, 6.445, 22.56], [10.226, 1.196, 22.572], [8.123, 2.999, 17.731], [1.477, 9.21, 20.803], [10.182, 5.362, 19.003], [3.723, 4.167, 15.135], [1.477, 7.737, 22.192], [3.193, 0.008, 18.872], [3.341, 4.113, 17.259], [8.479, 3.964, 20.806], [6.862, 7.932, 18.184], [8.608, 5.54, 16.906], [4.317, 6.676, 13.845], [6.464, 9.508, 16.734], [4.986, 1.238, 20.611], [8.478, 6.492, 20.606], [3.225, 8.885, 22.622], [6.73, 0.446, 18.95], [4.534, 8.709, 17.473], [1.06, 0.428, 16.683], [8.218, 6.033, 14.846], [1.478, 2.49, 22.197], [8.422, 6.717, 18.547], [4.977, 7.738, 22.195], [5.573, 8.325, 15.284], [10.169, 6.146, 14.736], [10.23, 5.076, 21.089], [3.228, 6.443, 22.564], [1.482, 6.487, 20.606], [10.226, 8.887, 22.619], [3.228, 10.324, 21.094], [-0.11, 9.291, 16.902], [6.727, 6.446, 22.563], [6.728, 8.888, 22.621], [8.479, 1.244, 20.611], [1.604, 1.394, 18.506], [1.48, 3.957, 20.802], [7.957, 7.895, 15.297], [3.229, 3.637, 22.619], [3.229, 5.075, 21.089], [8.477, 7.742, 22.191], [4.98, 2.492, 22.193], [3.23, 1.195, 22.563], [8.616, 1.186, 18.475], [1.474, 1.237, 20.614], [3.173, 7.806, 19.258], [6.578, 4.957, 15.637], [6.728, 10.33, 21.096], [10.064, 4.098, 17.251], [10.326, 10.51, 18.941], [3.28, 5.33, 18.979], [8.478, 2.491, 22.198], [6.201, 2.342, 14.908], [1.91, 8.362, 17.271], [6.732, 1.197, 22.571], [8.53, 10.253, 17.021], [5.23, 3.333, 17.645], [1.576, 6.654, 18.493], [6.848, 8.564, 14.347], [3.14, 9.002, 18.237], [2.963, 5.484, 14.054], [9.937, 3.315, 15.465], [6.82, 4.219, 17.342], [5.471, 3.921, 14.571], [2.049, 6.98, 14.754], [5.55, 6.331, 13.093], [-0.04, 2.51, 18.382], [4.029, 6.231, 16.844], [3.078, 2.709, 18.887], [6.754, 10.228, 14.69], [1.161, 0.591, 13.149], [5.328, 0.579, 16.821], [0.21, 5.464, 11.066], [-0.022, 2.533, 13.997], [1.614, 1.548, 14.345], [0.165, 8.759, 15.033]]}, "run_times": ["melt and quench of 2 cells with the learned potential PET-MAD, 64 runs (162 atoms): 2,162 to 5,181 s each on 4 vCPUs (AMD EPYC, Intel Xeon).", "r²SCAN relaxation, 127 runs (162 atoms): 99 to 544 s each on 16 vCPUs (AMD EPYC, Intel Xeon).", "HSE06 single point, 4 runs (162 atoms): 390 to 727 s each on 16 vCPUs (AMD EPYC, Intel Xeon)."]}